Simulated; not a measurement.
{"formula": "K4PbF6", "space_group": "R-3c", "property": "core-level shift in X-ray photoemission", "of": {"line": "F 1s", "reference": "LiF, in space group 225"}, "method": {"name": "r²SCAN without spin–orbit coupling, with a core electron taken out of one atom in a supercell of 44 atoms, and the valence electrons relaxed (ΔSCF). Our own script subtracts the reference crystal's result", "program": "VASP 6.6.1, with our DFT code and pydefect 0.10.1 for a charged supercell's images", "known_error": "We have set no line of F against a measurement. Counted from the valence band's top, O's line in four ionic oxides came out 1.1 to 1.4 eV too high in our tests, and any such error in the reference's line makes this shift too low, unless this crystal shares it."}, "notes": ["The hole leaves the supercell charged. The screening part includes a correction of +1.00 eV for its periodic images, with the electrons' permittivity of 2.2 that our DFT code gives in r²SCAN.", "Counted from the valence band's top, as the known error's measurements of such crystals are too, a shift tells as much of that top as of the atom's charge. Counted from the Fermi level, as most spectra are, the line would lie higher by up to that top's real distance from the conduction band. The top is r²SCAN's, whose error differs between kinds of state, so a small shift between two crystals with unlike tops may be the functional's.", "The reference is counted from its valence band's top, so the shift is higher than it would be from its Fermi level, by up to its gap. The reference's hole is corrected for its periodic images, and that is subtracted with it.", "A positive shift is a higher binding energy than the reference's. The initial-state part is from the level's depth in the ground state, and the screening part is positive where the hole is screened less well than in the reference. Satellites, vibrations and surfaces are left out.", "The level's depth is from the crystal's own cell, and the screening part from two runs of the supercell with the same settings, with the hole and without. There the hole's atom is a species of its own, and the others may have softer PAW files.", "The reference was calculated at its measured structure.", "The remaining notes are on the crystal's structure and ground state.", "Without spin–orbit coupling, the gap in r²SCAN of a halide of Tl or Pb is typically about 10% too narrow.", "With spin–orbit coupling a gap in r²SCAN is usually too narrow, so it needn't be nearer the real one than the gap without."], "values": {"binding_energy_shift_eV": 0.73, "initial_state_part_eV": 1.78, "screening_part_eV": -1.05, "counted_from": "the valence band's top", "reference_counted_from": "the valence band's top"}, "structure": {"cell": {"a": 10.589, "c": 13.118}, "sites": [["K", "6a", 0, 0, 0.25], ["K", "18e", 0.3578, 0, 0.25], ["Pb", "6b", 0, 0, 0], ["F", "36f", 0.0301, 0.1955, 0.3897]], "relaxed_in": "r²SCAN", "starting_structure": "a calculated one from the Materials Cloud three-dimensional crystals database, as copied in the data set Massive Atomic Diversity"}, "ground_state": {"method": "r²SCAN", "program": "our DFT code", "energy_above_hull_meV_per_atom": 57, "magnetic_order": "none"}, "notes_on_the_results": {"notes": ["Only the shift is given, since we have no measured line of the reference to set a scale."]}, "run_times": {"this_property": ["Our DFT code, r²SCAN DFPT permittivity and Born charges with their ground state (22 atoms, 3×3×3 k-mesh, further k-points of its own for the field's response): 14 s on 16 vCPUs (AMD EPYC).", "pydefect, image-charge correction, 2 runs: 2 s each on 4 vCPUs (AMD EPYC).", "Our DFT code, r²SCAN DFPT permittivity and Born charges with their ground state (2 atoms, 8×8×8 k-mesh, further k-points of its own for the field's response): 19 s on 4 vCPUs (Intel Xeon).", "Its runs, timed or not, include those on its reference."]}}